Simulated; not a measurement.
{"material": "amorphous Ti₆₁W₁₈Co₁₅Mo₆", "nominal_atomic_percent": {"Co": 15.0, "Mo": 6.0, "Ti": 61.0, "W": 18.0}, "how_its_cells_were_made": "The learned potential PET-OMat-S 1.0 cooled 6 melts of about 100 atoms (starting temperature 2000 to 2200 K) at 16 to 47 K/ps, with its pressure corrected to DFT's, to 45% of their starting temperature, and then to 300 K in a few ps. VASP, in r²SCAN at one k-point, with collinear spin from a ferromagnetic start, then relaxed each glass's atoms and volume at 0 K. So fast a quench leaves more disorder than a real glass has, and the composition may really crystallise or unmix.", "cell": "Number 4 of 6. One cell's values scatter about the glass's.", "atoms_in_the_cell": {"Co": 16, "Mo": 6, "Ti": 62, "W": 18}, "structure": {"method": "A learned potential's quench, relaxed in r²SCAN by VASP.", "cubic_cell_side_angstrom": 11.706, "positions_angstrom": {"Co": [[3.25, 5.57, 5.98], [2.95, 0.18, 4.69], [8.74, 9.03, 6.42], [9.07, 9.29, 11.68], [10.48, 8.26, 4.54], [10.41, 10.78, 5.88], [10.9, 5.91, 4.98], [2.82, 11.29, 8.63], [5.88, 10.78, 0.63], [4.0, 4.67, 9.65], [2.83, 2.83, 5.53], [6.73, 7.49, 3.22], [11.43, 7.38, 9.17], [5.65, 1.52, 10.88], [6.98, 7.29, 7.05], [6.27, 3.44, 2.96]], "Mo": [[6.47, 9.57, 8.1], [7.3, 4.9, 7.4], [9.76, 4.04, 7.03], [2.21, 7.58, 7.48], [10.17, 3.27, 4.55], [3.26, 8.91, 11.18]], "Ti": [[9.5, 6.55, 7.94], [7.46, 3.39, 5.25], [6.09, 3.58, 9.6], [6.0, 10.92, 3.44], [3.8, 11.32, 1.63], [5.17, 5.67, 2.14], [3.35, 9.7, 4.0], [1.99, 4.5, 2.0], [0.77, 1.21, 5.05], [7.52, 9.27, 1.67], [4.03, 8.91, 8.62], [2.85, 1.22, 7.09], [4.28, 4.16, 4.29], [4.28, 7.93, 5.86], [7.89, 5.15, 2.96], [4.31, 3.57, 0.52], [7.25, 6.89, 0.68], [6.13, 1.48, 1.57], [2.2, 1.79, 0.54], [8.81, 11.24, 7.99], [8.85, 4.29, 9.65], [4.84, 8.48, 1.75], [8.65, 6.72, 5.26], [2.03, 6.65, 9.7], [5.19, 1.47, 4.79], [4.77, 6.12, 7.94], [0.29, 2.8, 7.21], [8.71, 8.85, 9.03], [0.11, 5.95, 0.27], [0.3, 9.97, 4.23], [9.72, 1.35, 6.09], [7.2, 0.03, 5.96], [8.89, 10.1, 4.02], [9.66, 7.38, 2.15], [9.64, 7.19, 10.77], [1.95, 10.19, 6.54], [8.37, 1.96, 11.03], [2.74, 6.63, 0.71], [9.04, 2.69, 1.95], [0.94, 1.55, 9.82], [5.07, 3.28, 7.04], [10.43, 10.83, 10.4], [11.65, 11.69, 7.71], [3.65, 2.13, 9.68], [0.37, 8.46, 11.5], [1.42, 7.56, 5.1], [5.99, 5.93, 5.07], [2.5, 4.22, 7.88], [1.26, 4.47, 4.72], [11.54, 4.6, 9.39], [5.73, 0.63, 8.41], [4.27, 11.16, 10.5], [11.1, 8.81, 7.09], [7.09, 6.44, 9.6], [0.31, 5.81, 7.05], [3.09, 2.1, 3.07], [1.25, 9.63, 9.22], [7.48, 11.1, 10.57], [4.67, 10.72, 6.37], [1.32, 11.69, 2.53], [10.77, 9.99, 1.67], [6.68, 8.89, 5.25]], "W": [[11.02, 0.87, 0.59], [11.33, 3.34, 0.14], [7.83, 2.22, 7.94], [4.91, 6.49, 11.08], [9.21, 5.0, 0.47], [1.96, 9.12, 1.9], [6.16, 8.83, 10.69], [8.48, 11.68, 1.43], [3.23, 6.69, 3.48], [10.22, 1.87, 9.09], [0.57, 7.07, 2.67], [0.29, 2.5, 2.63], [10.42, 0.5, 3.37], [1.41, 11.0, 11.53], [7.86, 1.24, 3.76], [10.83, 4.89, 2.69], [6.83, 4.15, 0.45], [2.03, 4.16, 10.9]]}}, "density": {"method": "The volume that VASP's r²SCAN gave after the learned potential's quench.", "known_error": "Against 31 measured amorphous metals it was 3% high on average, and its root-mean-square error in a change was 9%.", "g_per_cm3": 8.07}}